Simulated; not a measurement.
{"formula": "BaTc2F11", "space_group": "I4/mcm", "property": "altermagnetism and spin splitting", "method": {"name": "r²SCAN", "program": "dft", "known_error": "Its classing of a given order agreed with a second analysis for all 137 antiferromagnets in our tests, so it is as sure as the calculated order and structure."}, "notes": ["The remaining notes are on the crystal's structure and ground state.", "r²SCAN can choose the wrong magnetic order, or give one to a crystal that really has none."], "caution": "The crystal's structure or ground state is in some doubt; see the notes after the results.", "values": {"is_altermagnet": false, "largest_spin_moment_within_a_sphere_μB": 1.31, "best_other_order_less_best_altermagnet_meV_per_magnetic_atom": -3.7}, "structure": {"cell": {"a": 9.171, "c": 11.299}, "sites": [["Ba", "4a", 0, 0, 0.25], ["Tc", "8h", 0.1549, 0.6549, 0], ["F", "4d", 0, 0.5, 0], ["F", "8h", 0.2955, 0.7955, 0], ["F", "32m", 0.0523, 0.2402, 0.3802]], "relaxed_in": "r²SCAN", "starting_structure": "a calculated one from the Alexandria database"}, "ground_state": {"method": "r²SCAN", "program": "dft", "energy_above_hull_meV_per_atom": 17, "magnetic_order": "antiferromagnetic"}, "notes_on_the_results": {"notes": ["In the calculated order, spins are parallel out to 4.02 Å, and opposed in half of the Tc–Tc pairs at 4.91 Å and in half at 6.16 Å. The real crystal's pattern can be another.", "It isn't an altermagnet, since a translation takes one spin's atoms to the other's, which makes the two spins' bands the same at every k-point. Of the orders that were searched, the best altermagnet lies 3.7 meV per Tc higher. That compares the best order of each sort on the structure and k-points of the search's rougher runs, and so leaves out what each gains by relaxing.", "The remaining notes are on the crystal's structure and ground state.", "In its magnetic order, a distortion shifts atoms by up to 0.01 Å, which is averaged out in the structure that is given.", "Without a U, the gap in r²SCAN of a compound with moments on an open d shell can be several times too narrow."]}}